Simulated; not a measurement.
{"formula": "YSc2Zr", "space_group": "C2/m", "property": "plasma frequency and Fermi velocity", "method": {"name": "r²SCAN", "program": "The DFT code and BoltzTraP2 26.3.1", "known_error": "In our tests on 28 metals, its plasma frequencies missed the measured ones by 13% in the median and were mostly too high, most of all in the magnets Fe and FeSn, at 1.7 and 2.6 times the measured."}, "notes": ["BoltzTraP2 interpolated the bands from 1060 irreducible k-points. The sums over the Fermi surface are at 300 K, without spin–orbit coupling. The plasma frequency is Drude's, unscreened. All electrons are taken to have one mean free path λ, which isn't calculated. Correlations that make electrons heavier are left out.", "These are the figures of the magnetic order that is given, and can change much with that order."], "caution": "The crystal's structure or ground state is in some doubt; see the notes after the results.", "values": {"plasma_frequency_eV": 1.87, "rms_fermi_velocity_1e5_m_per_s": 1.82, "resistivity_times_mean_free_path_1e-16_ohm_m2": 27.6, "lowest_plasma_frequency_eV": 1.48, "highest_plasma_frequency_eV": 2.37, "resistivity_times_mean_free_path_along_best_axis_1e-16_ohm_m2": 17.7, "resistivity_times_mean_free_path_along_worst_axis_1e-16_ohm_m2": 42.4}, "structure": {"cell": {"a": 15.39, "b": 3.333, "c": 8.355, "beta": 95.94}, "sites": [["Y", "4i", 0.1439, 0, 0.4369], ["Sc", "4i", 0.2339, 0, 0.8313], ["Sc", "4i", 0.458, 0, 0.2628], ["Zr", "4i", 0.0896, 0, 0.0618]], "relaxed_in": "r²SCAN", "starting_structure": "a calculated one from the Alexandria database"}, "ground_state": {"method": "r²SCAN", "program": "dft", "energy_above_hull_meV_per_atom": 62, "magnetic_order": "antiferromagnetic", "kind_of_order_is_decided_in_this_method": false}, "notes_on_the_results": {"notes": ["The plasma frequency is 2.37 eV along b, 1.62 at 10° from the normal to the bc plane and 1.48 at 10° from c, with a root mean square of 1.87. On their own k-mesh, these sums have 1.07 states per eV and atom at the Fermi level.", "The resistivity times λ is 17.7 × 10⁻¹⁶ Ω m² along b, 35.2 normal to the bc plane and 42.4 along c, with a harmonic mean of 27.6.", "The remaining notes are on the crystal's structure and ground state.", "The magnetic order is undecided, since the lowest states are too close to rank with confidence. DFT often gives a metal weak moments that the real one lacks, so this one's may not be real."]}, "run_times": {"this_property": ["r²SCAN single point with band energies, 8 runs (16 atoms, 240 k-points, spin-polarised): from 65 s (bands at 56 k-points) to 2.4 min (bands at 530 k-points) on 16 vCPUs (AMD EPYC), summing to 15 min.", "BoltzTraP2, band interpolation and Boltzmann transport, 4 runs (16 atoms, 32 bands): from 5 s (389 irreducible k-points) to 10 s (1,060 irreducible k-points) on 4 vCPUs (AMD EPYC), summing to 29 s.", "Together these used 4.1 vCPU-hours."]}}